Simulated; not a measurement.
{"formula": "Hf3Ni7Si4", "space_group": "C2/m", "property": "electric field gradients and quadrupole couplings", "method": {"name": "r²SCAN", "program": "our DFT code", "known_error": "In our tests on 74 crystals, 83 quadrupole couplings of various elements lay typically 10% from the measured ones, and within 25% four times in five, though small ones can be far off."}, "notes": ["The gradients are for atoms at rest. Vzz is the tensor's principal value of largest size. A coupling is the size of eQVzz/h, for the isotope's tabulated quadrupole moment Q (Stone, IAEA, INDC(NDS)-0833, 2021). A site's number counts its element's sites in the structure's order.", "Spin–orbit coupling is left out, which can move the gradients at and beside Hf. In our tests it moved some heavy elements' by next to nothing, and Bi's in Bi₂Se₃ by over half.", "The gradient at Ni1, Ni2, Ni3 and Ni4 is less sure than the known error says. In our repeats of gradients over 0.3 × 10²¹ V/m² that passed our other checks, our DFT code's and VASP's sizes differed by over a quarter at 17 of 48 sites of Ni and 12 of 44 of Ir, against 4% of all others."], "caution": "Some of these results are doubtful; see the notes after them.", "structure": {"cell": {"a": 14.012, "b": 3.701, "c": 8.647, "beta": 125.58}, "sites": [["Hf", "2a", 0, 0, 0], ["Hf", "4i", 0.3214, 0, 0.3257], ["Ni", "2c", 0, 0, 0.5], ["Ni", "4i", 0.1652, 0, 0.4278], ["Ni", "4i", 0.311, 0, 0.9757], ["Ni", "4i", 0.4902, 0, 0.7044], ["Si", "4i", 0.1102, 0, 0.8281], ["Si", "4i", 0.3409, 0, 0.7379]], "relaxed_in": "r²SCAN", "starting_structure": "a calculated one from the Alexandria database"}, "values": {"sites": {"Hf1": {"Vzz_1e21_V_per_m2": -6.98, "asymmetry": 0.21, "Vzz_axis": "at 42° to its shortest bond (to Si)", "isotope": "177Hf", "quadrupole_coupling_size_MHz": 568, "highest_NQR_line_MHz": 121}, "Hf2": {"Vzz_1e21_V_per_m2": 7.04, "asymmetry": 0.28, "Vzz_axis": "towards a neighbouring Ni", "isotope": "177Hf", "quadrupole_coupling_size_MHz": 573, "highest_NQR_line_MHz": 122}, "Ni1": {"Vzz_1e21_V_per_m2": 1.25, "asymmetry": 0.33, "isotope": "61Ni", "quadrupole_coupling_size_MHz": 4.91, "highest_NQR_line_MHz": 2.5}, "Ni2": {"Vzz_1e21_V_per_m2": 2.03, "asymmetry": 1.0, "isotope": "61Ni", "quadrupole_coupling_size_MHz": 7.95, "highest_NQR_line_MHz": 4.59}, "Ni3": {"Vzz_1e21_V_per_m2": 2.15, "asymmetry": 0.89, "isotope": "61Ni", "quadrupole_coupling_size_MHz": 8.44, "highest_NQR_line_MHz": 4.75}, "Ni4": {"Vzz_1e21_V_per_m2": 1.13, "asymmetry": 0.79, "isotope": "61Ni", "quadrupole_coupling_size_MHz": 4.44, "highest_NQR_line_MHz": 2.44}, "Si1": {"Vzz_1e21_V_per_m2": 1.59, "asymmetry": 0.45}, "Si2": {"Vzz_1e21_V_per_m2": 1.06, "asymmetry": 0.18}}}, "ground_state": {"method": "r²SCAN", "program": "our DFT code", "energy_above_hull_meV_per_atom": 53, "magnetic_order": "none"}, "notes_on_the_results": {"notes": ["At Ni1, Ni2, Ni3, Ni4, Si1 and Si2, a coarser mesh of k-points may change the gradient by up to a quarter, or by 0.04 × 10²¹ V/m² where it is small.", "Where the asymmetry is near 1, Vzz's sign and axis say little."]}, "run_times": {"this_property": ["Our DFT code, r²SCAN single point with electric field gradients, 2 runs (14 atoms): 28 s (540 k-points) and 70 s (1,080 k-points) on 16 vCPUs (AMD EPYC)."]}}